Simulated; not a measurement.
{"formula": "MgCdS2", "space_group": "P1", "property": "relaxed structure and formation energy", "method": {"name": "r²SCAN", "program": "dft", "known_error": "On compounds other than oxides and halides in our tests, it missed measured formation enthalpies by 0.06 eV per atom and volumes by 1.6% on average. Its competing phases and elements may have used any of our builds. Put on one zero, their energies agreed within 0.13 meV per atom in nine of ten, but about one magnetic run in fifty ended in another state."}, "notes": ["A learned potential took the relaxation's first steps, and DFT finished it. No distortion of lower symmetry was looked for, except any that an order of spins or orbitals brings, so the crystal may be unstable against one.", "The hull is built from a list of measured and predicted phases of these elements, in the same method. Most of those were relaxed by a learned potential and then loosely by DFT, which in a few left the potential's cell as it was.", "A label such as Mg1 counts that element's sites, in the structure's order.", "The formation energy is relative to hcp Mg, hcp Cd and orthorhombic S₈.", "The gap in r²SCAN is typically 20 to 30% too narrow, by our tests."], "structure": {"cell": {"a": 3.89, "b": 6.498, "c": 7.406, "alpha": 90.16, "beta": 90.42, "gamma": 97.94}, "sites": [["Mg", "1a", 0, 0, 0], ["Mg", "1a", 0.2773, 0.5836, 0.7134], ["Cd", "1a", 0.5243, 0.5, 0.1691], ["Cd", "1a", 0.7722, 0.0801, 0.4673], ["S", "1a", 0.3329, 0.3375, 0.4705], ["S", "1a", 0.4914, 0.89, 0.1825], ["S", "1a", 0.8361, 0.8197, 0.7114], ["S", "1a", 0.9968, 0.3752, 0.9681]], "relaxed_in": "r²SCAN", "before_relaxation": {"source": "a calculated one from the Alexandria database", "space_group": "P1", "cell": {"a": 3.918, "b": 6.535, "c": 7.466, "alpha": 90.27, "beta": 90.52, "gamma": 97.75}, "sites": [["Mg", "1a", 0, 0, 0], ["Mg", "1a", 0.2786, 0.5827, 0.7147], ["Cd", "1a", 0.5099, 0.5001, 0.1678], ["Cd", "1a", 0.7729, 0.0791, 0.4682], ["S", "1a", 0.3324, 0.3371, 0.4704], ["S", "1a", 0.4933, 0.8915, 0.1813], ["S", "1a", 0.8351, 0.8184, 0.7124], ["S", "1a", 0.9869, 0.3746, 0.9658]]}}, "values": {"formation_energy_eV_per_atom": -1.159, "energy_above_hull_meV_per_atom": 84, "cohesive_energy_eV_per_atom": 3.33, "band_gap_eV": 2.45, "gap_is_direct": true, "least_direct_gap_eV": 2.45, "density_g_per_cm3": 3.6, "volume_Å3_per_atom": 23.18, "magnetic_order": "none", "dimensions_of_bonding": 3, "is_polar": true, "nearest_neighbours_Å": {"Mg–S": 2.43, "Cd–S": 2.51}, "neighbours": {"Mg1 and Mg2": "4 S at 2.43 to 2.52 Å [MgS₄, with angles of 93 to 129°]", "Cd1 and Cd2": "4 S at 2.51 to 2.60 Å [CdS₄, with angles of 93 to 125°]", "S1": "1 Mg at 2.43 Å and 3 Cd (1 at 2.54, 1 at 2.55 and 1 at 2.56 Å)", "S2 and S4": "2 Mg at 2.43 to 2.52 Å and 2 Cd at 2.56 to 2.60 Å", "S3": "3 Mg (1 at 2.45, 1 at 2.47 and 1 at 2.48 Å) and 1 Cd at 2.51 Å"}, "shortest_distances_of_other_pairs_Å": {"Mg–Cd": 3.57, "Mg–Mg": 3.71, "Cd–Cd": 3.74}, "lowest_mixture_of_other_formulas": [{"formula": "CdS", "space_group": "P6_3mc", "share_of_atoms": 0.5, "formation_energy_eV_per_atom": -0.81, "structure_is_from": "the Materials Project"}, {"formula": "MgS", "space_group": "Fm-3m", "share_of_atoms": 0.5, "formation_energy_eV_per_atom": -1.677, "structure_is_from": "the Materials Project"}], "energy_above_that_mixture_meV_per_atom": 84}, "notes_on_the_results": {"notes": ["Through its 4 S, each Mg shares corners with 5 Mg (Mg–S–Mg 98 to 124°) and 7 Cd. Through its 4 S, each Cd shares corners with 7 Mg and 5 Cd (Cd–S–Cd 94 to 116°).", "Another structure of this formula, one built by analogy in space group P-4m2, lies 66 meV per atom below the crystal. That structure has a formation energy of −1.226 eV per atom and 23.9 Å³ per atom, and is listed with 4 atoms in its primitive cell. On its own mesh of k-points, that structure's gap is 2.6 eV in r²SCAN.", "No moments survive from a start with parallel spins.", "The band gap is direct, at Γ."]}, "run_times": {"relaxation_and_ground_state": ["The learned potential PET-MAD, first guess at the structure, which DFT may not use (8 atoms): 14 s on 4 vCPUs (AMD EPYC).", "r²SCAN single point (8 atoms, 60 k-points, spin-polarised): 13 s on 4 vCPUs (AMD EPYC).", "r²SCAN single point (8 atoms, 240 k-points): 12 s on 16 vCPUs (AMD EPYC).", "r²SCAN relaxation (8 atoms, 60 k-points, 4 steps): 6 s on 16 vCPUs (AMD EPYC).", "r²SCAN single point with band energies (8 atoms, 60 k-points, bands at 184 k-points): 11 s on 16 vCPUs (Intel Xeon).", "r²SCAN single point with band energies (8 atoms, 60 k-points, bands at 30 k-points): 7 s on 4 vCPUs (AMD EPYC).", "Together these used 10 vCPU-minutes."]}}